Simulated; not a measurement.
{"formula": "PdCu3", "space_group": "Pm-3m", "property": "relaxed structure and ground state", "method": {"name": "BEEF-vdW", "program": "VASP 6.6.1", "in_general": "The crystal is relaxed with density functional theory in VASP, a plane-wave PAW code, using BEEF-vdW, a nonlocal van der Waals functional that was trained on molecules, solids and surfaces, with spin. DFT starts from a learned potential's guess (PET-MAD or PET-OMat) where that lies near the starting structure, and from the starting structure too where the guess goes far. A few collinear magnetic orders are tried wherever a moment survives, and the relaxation keeps the starting symmetry unless such an order lowers it. All this is at 0 K, for perfectly ordered crystals, without zero-point energy, spin–orbit coupling or a Hubbard U. VASP gives the energies, forces and stresses, and our own optimiser moves the atoms and the cell, with the stress corrected for the finite cutoff."}, "structure": {"cell": {"a": 3.758}, "sites": [["Pd", "1a", 0, 0, 0], ["Cu", "3c", 0, 0.5, 0.5]], "relaxed_in": "BEEF-vdW", "starting_structure": "a measured one from the Crystallography Open Database", "before_relaxation": {"space_group": "Pm-3m", "cell": {"a": 3.69}, "sites": [["Pd", "1a", 0, 0, 0], ["Cu", "3c", 0, 0.5, 0.5]]}}, "values": {"volume_Å3_per_atom": 13.27, "density_g_per_cm3": 9.29, "formation_energy_eV_per_atom": -0.102, "band_gap_eV": 0.0, "magnetic_order": "none"}, "measured": ["Measured at an unlisted temperature: a = 3.690 Å (Wyckoff, The Structure of Crystals, second edition, 1931; COD 5910109). Cells that old were often given in kX units, and so may be 0.2% too short. The relaxed volume is 5.6% larger."], "notes_on_the_results": {"notes": ["Relaxed PdCu₃: space group Pm-3m, 4 atoms in the primitive cell, 13.27 Å³ per atom, 9.29 g/cm³", "Neighbours: Pd has 12 Cu at 2.66 Å [cuboctahedron]. Cu has 4 Pd at 2.66 Å and 8 Cu at 2.66 Å [cuboctahedron]. The shortest Pd–Pd distance is 3.76 Å.", "Formation energy: −0.102 eV per atom, from fcc Pd (space group Fm-3m, ferromagnetic in BEEF-vdW, unlike the real metal) and fcc Cu (space group Fm-3m).", "Magnetism: no moments. No lower state came from starting with parallel spins.", "Band gap (BEEF-vdW): none, so it is a metal. The density of states at the Fermi level, averaged over about 0.1 eV, is 0.40 per eV per atom."]}, "run_times": {"this_calculation": ["VASP, BEEF-vdW single point, 3 runs (4 atoms, light settings): from 19 s (500 k-points) to 21 s (500 k-points, spin-polarised) on 16 vCPUs (AMD EPYC), summing to 61 s.", "The learned potential PET-OMat, finite-difference Hessian to precondition DFT's relaxation, 2 runs (4 atoms): 6 s each on 4 vCPUs (AMD EPYC).", "VASP, BEEF-vdW relaxation, 2 runs (4 atoms, 3 steps): 31 s (500 k-points) and 2.0 min (2,048 k-points) on 16 vCPUs.", "VASP, BEEF-vdW single point with band energies (4 atoms, 864 k-points, bands at 85 k-points): 32 s on 16 vCPUs (AMD EPYC).", "Together these used 66 vCPU-minutes."]}}